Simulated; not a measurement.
{"formula": "RbF·2H2O", "space_group": "Pmc2_1", "property": "band gap", "method": {"name": "HSE06, without phonons or spin–orbit coupling, but for the values that name the coupling", "program": "dft"}, "notes": ["Coordinates of k are in the reciprocal axes of the conventional cell."], "values": {"band_gap_eV": 7.09, "gap_type": "indirect", "valence_top_at": "zone-boundary point k = (0.5, 0.5, 0)", "conduction_bottom_at": "Γ", "least_direct_gap_eV": 7.3, "least_direct_gap_at": "Γ", "band_gap_with_spin_orbit_eV": 7.09}, "structure": {"cell": {"a": 4.205, "b": 5.366, "c": 8.746}, "sites": [["Rb", "2a", 0, 0.111, 0], ["O", "2a", 0, 0.3164, 0.2979], ["O", "2b", 0.5, 0.2186, 0.6143], ["H", "2b", 0.5, 0.2934, 0.7163], ["H", "2b", 0.5, 0.3595, 0.5434], ["H", "4c", 0.1856, 0.4127, 0.3312], ["F", "2b", 0.5, 0.421, 0.8959]], "relaxed_in": "r²SCAN+rVV10", "starting_structure": "a guess, made by putting other elements into another crystal's structure, and relaxing or resizing it with learned potentials"}, "ground_state": {"method": "r²SCAN+rVV10", "program": "dft", "energy_above_hull_meV_per_atom": 3, "band_gap_eV": 5.71, "magnetic_order": "none"}, "notes_on_the_results": {"notes": ["Spin–orbit coupling doesn't change the gap in r²SCAN on this structure, and so is taken not to change HSE06's."], "on_the_method": {"known_error": "In our tests on 19 crystals other than halides to which it gave over 6 eV, HSE06 missed the measured gap, mostly an edge of absorption, by 0.65 eV on average, and was usually too narrow."}}, "run_times": {"this_property": ["HSE06 single point (16 atoms, 32 k-points): 9 s on 16 vCPUs (AMD EPYC).", "r²SCAN single point, 2 runs (16 atoms): 8 s (48 k-points) and 16 s (180 k-points) on 4 vCPUs (AMD EPYC).", "r²SCAN single point with band energies (16 atoms, 48 k-points, bands at 85 k-points): 7 s on 16 vCPUs (AMD EPYC).", "r²SCAN single point with band energies, 2 runs (16 atoms, 48 k-points): 9 s (bands at 16 k-points) and 9 s (bands at 8 k-points) on 4 vCPUs (AMD EPYC).", "r²SCAN+SOC single point with band energies (16 atoms, 48 k-points, with a search for the band edges over many further k-points): 15 s on 16 vCPUs (AMD EPYC).", "Together these used 11 vCPU-minutes.", "Of these, the runs added for a study of the band edges with spin–orbit coupling (methods run: r²SCAN, r²SCAN+SOC) used 8.7 vCPU-minutes.", "A calculation may also rest on runs that weren't added for it."]}}